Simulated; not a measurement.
{"formula": "Y8SiP3Te4", "space_group": "R-3m", "property": "electric field gradients and quadrupole couplings", "method": {"name": "r²SCAN+rVV10", "program": "dft", "known_error": "In our tests on 74 crystals, 83 quadrupole couplings of various elements lay typically 10% from the measured ones, and within 25% four times in five, though small ones can be far off."}, "notes": ["The gradients are for atoms at rest. Vzz is the tensor's principal value of largest size. A site's number counts its element's sites in the structure's order.", "Spin–orbit coupling is left out, which can move the gradients at and beside Te. In our tests it moved some heavy elements' by next to nothing, and Bi's in Bi₂Se₃ by over half."], "caution": "Some of these results are doubtful; see the notes after them.", "structure": {"cell": {"a": 8.27, "c": 21.093}, "sites": [["Y", "6c", 0, 0, 0.2627], ["Y", "18h", 0.1665, 0.8335, 0.5952], ["Si", "3a", 0, 0, 0], ["P", "9e", 0.5, 0, 0], ["Te", "3b", 0, 0, 0.5], ["Te", "9d", 0.5, 0, 0.5]], "relaxed_in": "r²SCAN+rVV10", "starting_structure": "a calculated one from the Alexandria database"}, "values": {"sites": {"Y1": {"Vzz_1e21_V_per_m2": 0.4, "asymmetry": 0.0}, "Y2": {"Vzz_1e21_V_per_m2": -1.65, "asymmetry": 0.16}, "Si": {"Vzz_1e21_V_per_m2": 0.32, "asymmetry": 0.0}, "P": {"Vzz_1e21_V_per_m2": -0.41, "asymmetry": 0.69, "Vzz_axis": "at right angles to c"}, "Te1": {"Vzz_1e21_V_per_m2": 4.39, "asymmetry": 0.0}, "Te2": {"Vzz_1e21_V_per_m2": 3.89, "asymmetry": 0.12}}}, "ground_state": {"method": "r²SCAN+rVV10", "program": "dft", "energy_above_hull_meV_per_atom": 7, "magnetic_order": "none"}, "notes_on_the_results": {"notes": ["By Löwdin's projections, P's p orbital along the axis of Vzz holds 1.36 electrons, and the two across it 1.37 each on average. These counts move charge from anions to cations, so they compare only between sites with like neighbours, and to about 0.03 electron. In our tests an imbalance of under 0.2 electron followed the gradient poorly.", "At Y1, Y2, Si, Te1 and Te2, a coarser mesh of k-points may change the gradient by up to a quarter, or by 0.04 × 10²¹ V/m² where it is small."]}, "run_times": {"this_property": ["r²SCAN+rVV10 single point with electric field gradients, 2 runs (16 atoms): 13 s (6×6×6 k-mesh) and 19 s (448 k-points) on 16 vCPUs (AMD EPYC).", "r²SCAN+rVV10 single point (16 atoms, 8×8×8 k-mesh): 25 s on 16 vCPUs (AMD EPYC).", "Together these used 15 vCPU-minutes."]}}